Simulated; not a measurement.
{"formula": "ZrS2IBr", "space_group": "P-1", "property": "orbital make-up of the electronic states", "method": {"name": "r²SCAN+rVV10, with Löwdin's projections of the states", "program": "our DFT code", "known_error": "In our tests on 61 crystals, our DFT code and VASP agreed within 0.05 eV on a centre and 1 point on a share nine times in ten, but another choice of orbitals often changes a share by 10 to 60% of itself, and typically moves a centre by 0.1 eV, or by 0.3 for an early metal's d and 0.7 for a metal's p."}, "notes": ["Our DFT code projects the states on free atoms' orbitals, made orthogonal by Löwdin's method, and our own script averages over energy, so counts and shares are approximate.", "A shell's centre is the mean energy of the middle 80% of its filled states, over all its element's atoms, and its marks are the means around their 10% and 90% points. Its count includes its share of the bonds, so a formally empty shell has one too.", "Energies are from the valence-band top, and states are counted down to −17 eV. A shell may have gaps between its marks, so its centre is a mean and needn't be a level. Weight in a distant band can pull a mark far out, and the centre too.", "The shares of the highest filled and the lowest empty state are means over any states that are degenerate with them. Those within 0.3 eV can differ, since a flatter band nearby can outweigh that state.", "The rest of the states lies in shells that aren't named, such as most elements' outer s, or in no orbital, as between the atoms. Most metals' empty p shells aren't projected on, so their neighbours' counts and shares take in part of that weight.", "These states are calculated without spin–orbit coupling, which would split Br 4p and I 5p.", "The remaining notes are on the crystal's structure and ground state.", "The gap in r²SCAN+rVV10 is typically 20 to 30% too narrow, by our tests."], "structure": {"cell": {"a": 6.954, "b": 7.011, "c": 7.331, "alpha": 71.03, "beta": 66.93, "gamma": 61.67}, "sites": [["Zr", "2i", 0.2235, 0.1302, 0.5004], ["S", "2i", 0.407, 0.9635, 0.7996], ["S", "2i", 0.4621, 0.237, 0.616], ["I", "2i", 0.1821, 0.5767, 0.2357], ["Br", "2i", 0.0131, 0.8376, 0.7349]], "relaxed_in": "r²SCAN+rVV10", "starting_structure": "a calculated one from the Open Quantum Materials Database"}, "values": {"filled_shells": {"Zr 4d": {"electrons_per_atom": 2.7, "centre_eV": null, "lower_mark_eV": null, "upper_mark_eV": -0.7}, "S 3p": {"electrons_per_atom": 4.2, "centre_eV": -3.22, "lower_mark_eV": null, "upper_mark_eV": -0.6}, "I 5p": {"electrons_per_atom": 5.3, "centre_eV": -1.75, "lower_mark_eV": -3.6, "upper_mark_eV": -0.7}, "Br 4p": {"electrons_per_atom": 5.3, "centre_eV": -2.66, "lower_mark_eV": -4.1, "upper_mark_eV": -1.2}}, "shares_within_0.3_eV_of_the_valence_band_top_percent": {"S 3p": 62, "I 5p": 16, "Zr 4d": 14, "Br 4p": 6, "the rest": 2}, "shares_within_0.3_eV_of_the_conduction_band_bottom_percent": {"Zr 4d": 74, "S 3p": 11, "I 5p": 5, "Br 4p": 5, "the rest": 5}, "shares_of_the_highest_filled_state_percent": {"S 3p": 65, "I 5p": 14, "Zr 4d": 12, "Br 4p": 9, "the rest": 1}, "shares_of_the_lowest_empty_state_percent": {"Zr 4d": 77, "S 3p": 11, "Br 4p": 4, "I 5p": 3, "the rest": 5}}, "ground_state": {"method": "r²SCAN+rVV10", "program": "our DFT code", "energy_above_hull_meV_per_atom": 8, "magnetic_order": "none"}, "notes_on_the_results": {"notes": ["Part of Zr 4d lies far down, among the s bands, which pull its lower mark down to −10.1 eV, and can pull its centre too, which comes out at −3.05 eV, so neither is given as a value.", "Part of S 3p lies far down, among the s bands, which pull its lower mark down to −6.2 eV, so that isn't given as a value."]}, "run_times": {"this_property": ["Our DFT code, r²SCAN+rVV10 single point with density of states (10 atoms, 80 k-points, 810-point k-mesh for the density of states): 74 s on 16 vCPUs (Intel Xeon)."]}}